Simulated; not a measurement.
{"formula": "ScCu8", "space_group": "I4/mmm", "property": "relaxed structure and formation energy", "method": {"name": "r²SCAN", "program": "dft", "known_error": "On alloys and other crystals with few anions or none in our tests, it missed measured formation enthalpies by 0.05 eV per atom and volumes by 1.5% on average. Its competing phases and elements may have used any of our builds. Put on one zero, their energies agreed within 0.13 meV per atom in nine of ten, but about one magnetic run in fifty ended in another state."}, "notes": ["A learned potential took the relaxation's first steps, and DFT finished it. No distortion of lower symmetry was looked for, except any that an order of spins or orbitals brings, so the crystal may be unstable against one.", "The hull is built from a list of measured and predicted phases of these elements, in the same method. Most of those were relaxed by a learned potential and then loosely by DFT, which in a few left the potential's cell as it was.", "In our tests the cohesive energies of 22 transition metals missed by 0.4 eV per atom on average, and a compound carries its elements' errors in proportion.", "The states at the Fermi level are averaged over about 0.1 eV.", "A label such as Cu1 counts that element's sites, in the structure's order.", "The formation energy is relative to hcp Sc (ferromagnetic in r²SCAN, unlike the real metal; the moments lower that metal by about 40 meV per Sc atom) and fcc Cu.", "Our list of phases has no other structure of this formula, so none was compared."], "values": {"formation_energy_eV_per_atom": -0.021, "energy_above_hull_meV_per_atom": 90, "cohesive_energy_eV_per_atom": 3.93, "band_gap_eV": 0.0, "states_at_fermi_level_per_eV_per_atom": 0.36, "unenhanced_sommerfeld_coefficient_mJ_per_K2_per_mol_of_atoms": 0.85, "density_g_per_cm3": 8.14, "volume_Å3_per_atom": 12.54, "magnetic_order": "none", "dimensions_of_bonding": 3, "is_polar": false, "nearest_neighbours_Å": {"Cu–Cu": 2.47, "Sc–Cu": 2.63}, "neighbours": {"Sc": "12 Cu (4 at 2.63 and 8 at 2.68 Å) [cuboctahedron]", "Cu1": "10 Cu at 2.51 to 2.70 Å and 2 Sc at 2.68 Å [cuboctahedron]", "Cu2": "11 Cu at 2.47 to 2.65 Å and 1 Sc at 2.63 Å [cuboctahedron]"}, "shortest_distances_of_other_pairs_Å": {"Sc–Sc": 3.77}, "lowest_mixture_of_other_formulas": [{"formula": "ScCu5", "space_group": "F-43m", "share_of_atoms": 0.667, "formation_energy_eV_per_atom": -0.166, "structure_is_by_analogy": true}, {"formula": "Cu", "share_of_atoms": 0.333}], "energy_above_that_mixture_meV_per_atom": 90}, "structure": {"cell": {"a": 7.737, "c": 3.772}, "sites": [["Sc", "2a", 0, 0, 0], ["Cu", "8h", 0.3257, 0.3257, 0], ["Cu", "8i", 0.3405, 0, 0]], "relaxed_in": "r²SCAN", "before_relaxation": {"source": "a calculated one from the Alexandria database", "space_group": "I4/mmm", "cell": {"a": 7.811, "c": 3.844}, "sites": [["Sc", "2a", 0, 0, 0], ["Cu", "8h", 0.3267, 0.3267, 0], ["Cu", "8i", 0.3401, 0, 0]]}}, "notes_on_the_results": {"notes": ["No lower state came from starting with parallel spins."]}, "run_times": {"relaxation_and_ground_state": ["The learned potential PET-MAD, first guess at the structure, which DFT may not use (9 atoms): 14 s on 4 vCPUs (AMD EPYC).", "r²SCAN single point, 5 runs (9 atoms): from 9 s (320 k-points, light settings) to 24 s (1,029 k-points) on 4 vCPUs (Intel Xeon), summing to 76 s.", "r²SCAN relaxation (9 atoms, 320 k-points, 5 steps): 19 s on 4 vCPUs (Intel Xeon).", "r²SCAN single point with band energies (9 atoms, 375 k-points, bands at 229 k-points): 15 s on 16 vCPUs (Intel Xeon).", "Together these used 11 vCPU-minutes."]}}